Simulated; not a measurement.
{"formula": "RbCdAsO4", "space_group": "P2_1/m", "property": "refractive index and optical absorption", "method": {"name": "r²SCAN by independent particles, moved to HSE06's gap, without excitons, local fields, phonons or spin–orbit coupling", "program": "dft", "known_error": "In our tests on 54 crystals with direct gaps over 1.2 eV, it missed the refractive index measured below the gap by 3% on average, while Abbe numbers were about a quarter too high, and absorption near the edge was often only half the measured."}, "notes": ["The remaining notes are on the crystal's structure and ground state.", "The gap in r²SCAN is typically 20 to 30% too narrow, by our tests."], "caution": "The crystal's structure or ground state is in some doubt; see the notes after the results.", "structure": {"cell": {"a": 5.687, "b": 5.871, "c": 7.439, "beta": 107.14}, "sites": [["Rb", "2e", 0.2072, 0.25, 0.4386], ["Cd", "2e", 0.2973, 0.25, 0.9616], ["As", "2e", 0.7531, 0.25, 0.8453], ["O", "2e", 0.926, 0.25, 0.6958], ["O", "2e", 0.9501, 0.25, 0.0639], ["O", "4f", 0.4483, 0.5262, 0.1859]], "relaxed_in": "r²SCAN", "starting_structure": "a calculated one from the Alexandria database"}, "values": {"refractive_index_at_long_wavelengths": 1.7, "electronic_permittivity": 2.89, "refractive_index_at_589_nm": 1.72, "refractive_index_at_589_nm_by_polarisation": {"nearly perpendicular to the ab plane": 1.71, "along b": 1.71, "at 8° from a": 1.76}, "birefringence_at_long_wavelengths": 0.052, "birefringence_at_589_nm": 0.053, "abbe_number": 42, "onset_of_direct_absorption_at_1_per_μm_eV": 4.75, "onset_above_band_gap_eV": 0.42, "onset_of_direct_absorption_at_10_per_μm_eV": 5.46, "direct_absorption_at_589_nm_per_μm": 0, "efficiency_of_an_ideal_solar_cell_0.5_μm_thick_by_direct_absorption_percent": 0.0}, "ground_state": {"method": "r²SCAN", "program": "dft", "energy_above_hull_meV_per_atom": 26, "magnetic_order": "none"}, "notes_on_the_results": {"notes": ["Every transition is moved up by 1.09 eV, which makes the least direct gap 4.37 eV, as in HSE06. The band gap in HSE06 is 4.33 eV, and without phonons nothing is absorbed between the two.", "The transition across r²SCAN's least direct gap, at Γ, is forbidden or nearly so: its Kane energy 2|p|²/m is under 0.01 eV. The first transition at that point whose mean Kane energy is 1 eV or more lies 0.70 eV higher.", "Direct absorption that is under 1 per μm, but can still matter in a thick piece, begins at the least direct gap of 4.37 eV.", "Some polarisation reaches 1 per μm at 4.51 eV, and at 5.24 eV all of them do, a spread of 0.73 eV. The first polarisation lies along b and the last at 35° from c, 90° apart.", "Up to 11 eV, the mean ε₂, smoothed by 0.1 eV, has a peak of 2.8 at 9.5 eV.", "The onsets share the error of HSE06's gap. In our tests on crystals other than halides to which it gave 4 to 6 eV, HSE06 missed 14 measured band gaps by 0.4 eV on average, nearly always too narrow, and 28 edges of absorption by as much, either way.", "The remaining notes are on the crystal's structure and ground state.", "The crystal lies 26 meV per atom above another structure of this formula, one built by analogy with a form of RbNiAsO₄, in space group R-3."]}, "run_times": {"this_property": ["HSE06 single point with band energies (14 atoms, 24 k-points, bands at 5 k-points): 21 s on 16 vCPUs (Intel Xeon).", "r²SCAN single point with independent-particle optics (14 atoms, 72 k-points, 36-point k-mesh for the optics, 117 bands, k·p interpolation between the k-points): 26 s on 4 vCPUs (AMD EPYC).", "r²SCAN single point with independent-particle optics (14 atoms, 72 k-points, 1 k-point for the optics, 25 empty bands): 12 s on 4 vCPUs (AMD EPYC).", "Together these used 8.1 vCPU-minutes."]}}